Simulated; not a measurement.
{"formula": "Ce3Nd4SmN8", "space_group": "R-3m", "property": "orbital make-up of the electronic states", "method": {"name": "r²SCAN, with Löwdin's projections of the states", "program": "our DFT code", "known_error": "In our tests on 61 crystals, our DFT code and VASP agreed within 0.05 eV on a centre and 1 point on a share nine times in ten, but another choice of orbitals often changes a share by 10 to 60% of itself, and typically moves a centre by 0.1 eV, or by 0.3 for an early metal's d and 0.7 for a metal's p."}, "notes": ["Our DFT code projects the states on free atoms' orbitals, made orthogonal by Löwdin's method, and our own script averages over energy, so counts and shares are approximate.", "A shell's centre is the mean energy of the middle 80% of its filled states, over all its element's atoms, and its marks are the means around their 10% and 90% points. Its count includes its share of the bonds, so a formally empty shell has one too.", "What a shell has below the lowest energy that is counted, as in the 2s bands of N, O and F, is left out, so its count can be short.", "Energies are from the Fermi level, and states are counted down to −12 eV. A shell may have gaps between its marks, so its centre is a mean and needn't be a level. Weight in a distant band can pull a mark far out, and the centre too.", "Densities of states are of both spins, and are converged to about 5%, except beside narrow peaks and in dips. Those at the Fermi level are averaged over about 0.1 eV, so beside a steep edge they take in its tail.", "The rest of the states lies in shells that aren't named, such as most elements' outer s, or in no orbital, as between the atoms. Most metals' empty p shells aren't projected on, so their neighbours' counts and shares take in part of that weight.", "The d shells of Ce, Nd and Sm are wide enough to take in part of the neighbours' states, so their weight in the filled states and at the Fermi level can be too high.", "These states are calculated without spin–orbit coupling, which would split Ce 4f.", "The remaining notes are on the crystal's structure and ground state.", "Nd and Sm are calculated as trivalent, with their 4f electrons held in the core, so those moments and levels are left out. Their PAW files are pslibrary's, regenerated with an added f projector that was set by agreement with VASP.", "r²SCAN leaves the 4f electron of trivalent Ce at the Fermi level, which can make an insulator a metal. A partly filled 4f shell has several states in r²SCAN, and a calculation can end in one that is up to 0.1 eV per atom above the lowest.", "r²SCAN can give a metal moments that are too large, or that the real one lacks, and can choose the wrong order."], "caution": "The crystal's structure or ground state is in some doubt; see the notes after the results.", "structure": {"cell": {"a": 7.217, "c": 17.693}, "sites": [["Ce", "9d", 0.5, 0, 0.5], ["Nd", "3a", 0, 0, 0], ["Nd", "9e", 0.5, 0, 0], ["Sm", "3b", 0, 0, 0.5], ["N", "6c", 0, 0, 0.2467], ["N", "18h", 0.1651, 0.8349, 0.0866]], "relaxed_in": "r²SCAN", "starting_structure": "a calculated one from the Alexandria database"}, "values": {"filled_shells": {"Ce 5d": {"electrons_per_atom": 1.6, "centre_eV": -2.88, "lower_mark_eV": -3.9, "upper_mark_eV": -1.3}, "Ce 4f": {"electrons_per_atom": 1.0, "centre_eV": -1.11, "lower_mark_eV": -2.9, "upper_mark_eV": -0.1}, "Nd 5d": {"electrons_per_atom": 1.5, "centre_eV": -2.69, "lower_mark_eV": -3.8, "upper_mark_eV": -0.9}, "Sm 5d": {"electrons_per_atom": 1.5, "centre_eV": -2.72, "lower_mark_eV": -3.8, "upper_mark_eV": -1.2}, "N 2p": {"electrons_per_atom": 4.0, "centre_eV": -2.69, "lower_mark_eV": -3.7, "upper_mark_eV": -1.8}}, "states_at_the_fermi_level_per_eV_per_atom": 0.48, "mean_states_per_eV_per_atom_in_ranges_from_the_fermi_level": {"−1.5 to 0 eV": 0.13, "−0.3 to 0 eV": 0.45, "0 to 0.3 eV": 0.47, "0 to 1.5 eV": 1.56}, "shares_at_the_fermi_level_percent": {"Ce 4f": 69, "Nd 5d": 16, "Ce 5d": 8, "N 2p": 4, "Sm 5d": 2, "the rest": 1}, "states_at_the_fermi_level_per_eV_per_atom_of_its_element": {"Ce 5d": 0.2, "Ce 4f": 1.78, "Nd 5d": 0.31, "Sm 5d": 0.17, "N 2p": 0.043}}, "ground_state": {"method": "r²SCAN", "program": "our DFT code", "energy_above_hull_meV_per_atom": 1, "magnetic_order_without_the_4f_moments_of_Nd_and_Sm": "antiferromagnetic", "kind_of_order_is_decided_in_this_method": false}, "notes_on_the_results": {"notes": ["Within 1.5 eV of the Fermi level the density of states, per eV and atom and averaged over about 0.1 eV, is highest (3.44) at +1.05 eV. It stays above half of that from +0.78 to +1.38 eV. Unaveraged, it is under 0.002, as in a gap or a very light band, from about −1.33 to −1.03 eV.", "The remaining notes are on the crystal's structure and ground state.", "The magnetic order is undecided, since the lowest states are too close to rank with confidence."]}, "run_times": {"this_property": ["Our DFT code, r²SCAN single point with density of states (32 atoms, 6×6×6 k-mesh, 11×11×11 k-mesh for the density of states, spin-polarised): 6.0 min on 16 vCPUs (AMD EPYC)."]}}